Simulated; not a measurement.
{"formula": "MgIrPdSn", "space_group": "F-43m", "property": "Mössbauer parameters", "of": {"nucleus": "193Ir"}, "method": {"name": "r²SCAN", "program": "dft", "known_error": "In our tests its isomer shifts missed 7 measured ones by 0.12 mm/s on average, of a range of 2.5, but none was in an alloy."}, "notes": ["The parameters are for atoms at rest. They are calculated with harder PAW data than usual. Velocities are for the γ ray of 73 keV.", "The isomer shift is against Ir metal, from the density at the nucleus by a straight line that is fitted to the measured shifts of 7 sites. So few sites make the known error itself unsure, and five of them are complex ions, which we calculated in salts of our own choice.", "The values leave out spin–orbit coupling."], "structure": {"cell": {"a": 6.378}, "sites": [["Mg", "4a", 0, 0, 0], ["Ir", "4c", 0.25, 0.25, 0.25], ["Pd", "4d", 0.75, 0.75, 0.75], ["Sn", "4b", 0.5, 0.5, 0.5]], "relaxed_in": "r²SCAN", "starting_structure": "a calculated one from the Alexandria database"}, "values": {"sites": {"Ir": {"isomer_shift_mm_per_s": -0.39, "quadrupole_splitting_mm_per_s": 0}}}, "ground_state": {"method": "r²SCAN", "program": "dft", "energy_above_hull_meV_per_atom": 41, "magnetic_order": "none"}, "notes_on_the_results": {"notes": ["By Löwdin's projections, Ir's d orbitals hold 8.47 electrons. These counts move charge from anions to cations, so they compare only between sites with like neighbours, and to about 0.03 electron."]}, "run_times": {"this_property": ["r²SCAN single point with electric field gradients, 2 runs (4 atoms, 800 eV cutoff): 38 s (18×18×18 k-mesh) and 75 s (25×25×25 k-mesh) on 4 vCPUs (AMD EPYC).", "r²SCAN single point (4 atoms, 15×15×15 k-mesh): 15 s on 4 vCPUs (AMD EPYC).", "Together these used 8.5 vCPU-minutes."]}}